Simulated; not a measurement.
{"formula": "Sc6AuAs2Se3", "space_group": "C2/m", "property": "orbital make-up of the electronic states", "method": {"name": "r²SCAN, with Löwdin's projections of the states", "program": "our DFT code", "known_error": "In our tests on 61 crystals, our DFT code and VASP agreed within 0.05 eV on a centre and 1 point on a share nine times in ten, but another choice of orbitals often changes a share by 10 to 60% of itself, and typically moves a centre by 0.1 eV, or by 0.3 for an early metal's d and 0.7 for a metal's p."}, "notes": ["Our DFT code projects the states on free atoms' orbitals, made orthogonal by Löwdin's method, and our own script averages over energy, so counts and shares are approximate.", "A shell's centre is the mean energy of the middle 80% of its filled states, over all its element's atoms, and its marks are the means around their 10% and 90% points. Its count includes its share of the bonds, so a formally empty shell has one too.", "Energies are from the Fermi level, and states are counted down to −12 eV, or −17 for Sc 3d, As 4s, As 4p and Se 4p. A shell may have gaps between its marks, so its centre is a mean and needn't be a level. Weight in a distant band can pull a mark far out, and the centre too.", "Densities of states are of both spins, and are converged to about 5%, except beside narrow peaks and in dips. Those at the Fermi level are averaged over about 0.1 eV, so beside a steep edge they take in its tail.", "The rest of the states lies in shells that aren't named, such as most elements' outer s, or in no orbital, as between the atoms. Most metals' empty p shells aren't projected on, so their neighbours' counts and shares take in part of that weight.", "The d shell of Sc is wide enough to take in part of the neighbours' states, so its weight in the filled states and at the Fermi level can be too high.", "These states are calculated without spin–orbit coupling, which would split Au 5d and Se 4p."], "values": {"filled_shells": {"Sc 3d": {"electrons_per_atom": 1.9, "centre_eV": -2.86, "lower_mark_eV": -7.5, "upper_mark_eV": -0.2}, "Au 5d": {"electrons_per_atom": 9.5, "centre_eV": -5.36, "lower_mark_eV": -5.8, "upper_mark_eV": -4.6}, "As 4s": {"electrons_per_atom": 1.6, "centre_eV": -11.5, "lower_mark_eV": -11.9, "upper_mark_eV": -10.6}, "As 4p": {"electrons_per_atom": 4.1, "centre_eV": -3.31, "lower_mark_eV": -5.3, "upper_mark_eV": -2.3}, "Se 4p": {"electrons_per_atom": 4.8, "centre_eV": -4.74, "lower_mark_eV": -6.1, "upper_mark_eV": -3.4}}, "states_at_the_fermi_level_per_eV_per_atom": 0.47, "mean_states_per_eV_per_atom_in_ranges_from_the_fermi_level": {"−1.5 to 0 eV": 0.28, "−0.3 to 0 eV": 0.52, "0 to 0.3 eV": 0.43, "0 to 1.5 eV": 0.73}, "shares_at_the_fermi_level_percent": {"Sc 3d": 78, "Se 4p": 4, "As 4p": 2, "Au 5d": 1, "the rest": 15}, "states_at_the_fermi_level_per_eV_per_atom_of_its_element": {"Sc 3d": 0.73, "Au 5d": 0.051, "As 4s": 0.003, "As 4p": 0.057, "Se 4p": 0.072}}, "structure": {"cell": {"a": 17.035, "b": 3.841, "c": 7.841, "beta": 104.32}, "sites": [["Sc", "4i", 0.1664, 0, 0.0884], ["Sc", "4i", 0.1715, 0, 0.5746], ["Sc", "4i", 0.4995, 0, 0.75], ["Au", "2a", 0, 0, 0], ["As", "4i", 0.3346, 0, 0.6685], ["Se", "2c", 0, 0, 0.5], ["Se", "4i", 0.3315, 0, 0.1698]], "relaxed_in": "r²SCAN", "starting_structure": "a calculated one from the Alexandria database"}, "ground_state": {"method": "r²SCAN", "program": "our DFT code", "energy_above_hull_meV_per_atom": 46, "magnetic_order": "none"}, "notes_on_the_results": {"notes": ["Within 1.5 eV of the Fermi level the density of states, per eV and atom and averaged over about 0.1 eV, is highest (1.42) at the upper end of that range. Unaveraged, it is under 0.002, as in a gap or a very light band, from about −1.58 to −1.13 eV."]}, "run_times": {"this_property": ["Our DFT code, r²SCAN single point with density of states (12 atoms, 500 k-points, 2,916-point k-mesh for the density of states): 1.7 min on 16 vCPUs (AMD EPYC)."]}}